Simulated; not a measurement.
{"formula": "Cd3Al2Si3O12", "space_group": "Ia-3d", "property": "refractive index and optical absorption", "method": {"name": "r²SCAN by independent particles, moved to HSE06's gap, without excitons, local fields, phonons or spin–orbit coupling", "program": "dft", "known_error": "In our tests on 54 crystals with direct gaps over 1.2 eV, it missed the refractive index measured below the gap by 3% on average, while Abbe numbers were about a quarter too high, and absorption near the edge was often only half the measured."}, "notes": ["The remaining notes are on the crystal's structure and ground state.", "The gap in r²SCAN is typically 20 to 30% too narrow, by our tests."], "values": {"refractive_index_at_long_wavelengths": 1.79, "electronic_permittivity": 3.19, "refractive_index_at_589_nm": 1.81, "abbe_number": 61, "onset_of_direct_absorption_at_1_per_μm_eV": 5.79, "onset_above_band_gap_eV": 0.83, "onset_of_direct_absorption_at_10_per_μm_eV": 6.33, "direct_absorption_at_589_nm_per_μm": 0, "efficiency_of_an_ideal_solar_cell_0.5_μm_thick_by_direct_absorption_percent": 0.0}, "measured": ["Measured: refractive index 1.817 (at 589 nm)."], "structure": {"cell": {"a": 11.824}, "sites": [["Cd", "24c", 0.125, 0, 0.25], ["Al", "16a", 0, 0, 0], ["Si", "24d", 0.375, 0, 0.25], ["O", "96h", 0.0379, 0.0446, 0.651]], "relaxed_in": "r²SCAN", "starting_structure": "a calculated one from the Materials Project"}, "ground_state": {"method": "r²SCAN", "program": "dft", "energy_above_hull_meV_per_atom": 0, "magnetic_order": "none"}, "notes_on_the_results": {"notes": ["Every transition is moved up by 1.09 eV, which makes the least direct gap 5.07 eV, as in HSE06. The band gap in HSE06 is 4.96 eV, and without phonons nothing is absorbed between the two.", "The transition across r²SCAN's least direct gap, at Γ, is forbidden or nearly so: its Kane energy 2|p|²/m is under 0.01 eV. The first transition at that point whose mean Kane energy is 1 eV or more lies 0.96 eV higher.", "Direct absorption that is under 1 per μm, but can still matter in a thick piece, begins at the least direct gap of 5.07 eV.", "Up to 12 eV, the mean ε₂, smoothed by 0.1 eV, has a peak of 3.4 at 10.6 eV.", "The onsets share the error of HSE06's gap. In our tests on crystals other than halides to which it gave 4 to 6 eV, HSE06 missed 14 measured band gaps by 0.4 eV on average, nearly always too narrow, and 28 edges of absorption by as much, either way."]}, "run_times": {"this_property": ["HSE06 single point with band energies (80 atoms, 2×2×2 k-mesh, bands at 2 k-points): 45 s on 32 vCPUs (Intel Xeon).", "r²SCAN single point with independent-particle optics (80 atoms, 3×3×3 k-mesh, 497 bands, k·p interpolation between the k-points): 35 s on 16 vCPUs (AMD EPYC).", "r²SCAN single point with independent-particle optics (80 atoms, 3×3×3 k-mesh, 1 k-point for the optics, 122 empty bands): 29 s on 16 vCPUs (Intel Xeon).", "Together these used 41 vCPU-minutes."]}}